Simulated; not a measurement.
{"formula": "TaVCo", "space_group": "Amm2", "property": "plasma frequency and Fermi velocity", "method": {"name": "r²SCAN", "program": "The DFT code and BoltzTraP2 26.3.1", "known_error": "In our tests on 28 metals, its plasma frequencies missed the measured ones by 13% in the median and were mostly too high, most of all in the magnets Fe and FeSn, at 1.7 and 2.6 times the measured."}, "notes": ["BoltzTraP2 interpolated the bands from 843 irreducible k-points. The sums over the Fermi surface are at 300 K, without spin–orbit coupling. The plasma frequency is Drude's, unscreened. All electrons are taken to have one mean free path λ, which isn't calculated. Correlations that make electrons heavier are left out.", "These are the figures of the magnetic order that is given, and can change much with that order.", "The remaining notes are on the crystal's structure and ground state.", "r²SCAN puts the magnetic metals Cr, Fe and Co too low in energy beside many of their compounds, so one that has been made can seem unstable, most of all where that element is among its competing phases.", "r²SCAN can give a metal moments that are too large, or that the real one lacks, and can choose the wrong order."], "structure": {"cell": {"a": 7.994, "b": 4.933, "c": 8.388}, "sites": [["Ta", "4c", 0.194, 0, 0], ["Ta", "4c", 0.3153, 0, 0.3351], ["V", "2a", 0, 0, 0.4933], ["V", "2b", 0.5, 0, 0.8255], ["V", "4d", 0, 0.2456, 0.2486], ["Co", "4c", 0.2543, 0, 0.664], ["Co", "4e", 0.5, 0.2433, 0.0753]], "relaxed_in": "r²SCAN", "starting_structure": "a calculated one from the Materials Project"}, "values": {"plasma_frequency_eV": 1.51, "rms_fermi_velocity_1e5_m_per_s": 1.18, "resistivity_times_mean_free_path_1e-16_ohm_m2": 27.7, "lowest_plasma_frequency_eV": 1.41, "highest_plasma_frequency_eV": 1.58, "resistivity_times_mean_free_path_along_best_axis_1e-16_ohm_m2": 25.7, "resistivity_times_mean_free_path_along_worst_axis_1e-16_ohm_m2": 29.5}, "ground_state": {"method": "r²SCAN", "program": "dft", "energy_above_hull_meV_per_atom": 29, "magnetic_order": "antiferromagnetic"}, "notes_on_the_results": {"notes": ["The plasma frequency is 1.58 eV along b, 1.53 along a and 1.41 along c, with a root mean square of 1.51. On their own k-mesh, these sums have 0.87 states per eV and atom at the Fermi level.", "The resistivity times λ is 25.7 × 10⁻¹⁶ Ω m² along b, 28.2 along a and 29.5 along c, with a harmonic mean of 27.7.", "The remaining notes are on the crystal's structure and ground state.", "Another structure of this formula, one from OQMD in space group Amm2 too but with its atoms arranged differently, lies 12 meV per atom below the crystal."]}, "run_times": {"this_property": ["r²SCAN single point with band energies, 14 runs (24 atoms, 300 k-points, spin-polarised): from 1.9 min (bands at 211 k-points) to 7.6 min (bands at 62 k-points) on 16 vCPUs, summing to 58 min.", "BoltzTraP2, band interpolation and Boltzmann transport, 4 runs (24 atoms, 34 bands): from 5 s (62 irreducible k-points) to 13 s (843 irreducible k-points) on 4 vCPUs (AMD EPYC), summing to 30 s.", "Together these used 15 vCPU-hours."]}}